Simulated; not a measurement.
{"formula": "TmZn", "space_group": "Pm-3m", "property": "the elastic constants, and the bulk, shear and Young's moduli, in HSE06+D3", "method": {"name": "small strains in HSE06, starting from the crystal as relaxed in HSE06+D3", "program": "dft", "run_in": "HSE06+D3", "as_run": ["The DFT code strained the relaxed crystal in HSE06+D3. Its stresses are corrected for a coarse k-mesh by runs of r²SCAN+rVV10. r²SCAN has next to no gap there, so that correction is rough."], "in_general": "The crystal is relaxed in HSE06, with D3 dispersion if its ground state is in HSE06+D3 or has layers, chains or molecules, and strained slightly along each independent direction, in its magnetic order. Each cell's atoms are relaxed on a coarse k-mesh, and r²SCAN's change of stress on a fine one corrects for that, except in magnetic, correlated or nearly gapless insulators. The moduli are Hill's means at 0 K. The DFT code relaxes the crystal and each strained cell's atoms, and gives the stresses. Our own scripts combine them and fit the constants.", "caveats": ["Our PAW files hold the 4f electrons of Tm in the core, as those of a trivalent ion, so its 4f moments and levels are left out unless a method treats that shell by name."]}, "caution": "Some of these results are doubtful; see the notes after them.", "values": {"bulk_modulus_in_HSE06+D3_in_GPa": 75, "shear_modulus_in_HSE06+D3_in_GPa": 47, "Young's_modulus_in_HSE06+D3_in_GPa": 116}, "structure": {"cell": {"a": 3.456}, "sites": [["Tm", "1a", 0, 0, 0], ["Zn", "1b", 0.5, 0.5, 0.5]], "relaxed_in": "HSE06+D3", "starting_structure": "a measured one from the Crystallography Open Database"}, "notes_on_the_results": {"notes": ["The DFT code strained the relaxed crystal in HSE06+D3. Its stresses are corrected for a coarse k-mesh by runs of r²SCAN+rVV10. r²SCAN has next to no gap there, so that correction is rough.", "Elastic constants in GPa (atoms relaxed under strains of about 2%): C₁₁ = 112, C₁₂ = 56.9, C₄₄ = 66.4.", "A polycrystal, by Hill's mean: bulk modulus 75.2 GPa, shear modulus 46.6 GPa, Young's modulus 116 GPa, Poisson's ratio 0.24.", "With 1,372 k-points on the coarse mesh in place of 1,331, the bulk and shear moduli are 75.2 and 46.5 GPa, and single strains' stiffnesses move by up to 1%.", "Held at the hybrid's lattice and not its own, and with its atoms relaxed, r²SCAN+rVV10 gives a bulk modulus of 79.2 GPa and a shear modulus of 43.7 GPa."], "on_the_method": {"caveats": ["With 1,372 k-points on the coarse mesh in place of 1,331, the bulk and shear moduli are 75.2 and 46.5 GPa, and single strains' stiffnesses move by up to 1%."]}}, "run_times": {"this_calculation": ["r²SCAN+rVV10 relaxation in a fixed cell for the elastic constants, 3 runs (2 atoms, 24×24×24 k-mesh, 1 step): 6 to 11 s each on 16 vCPUs (AMD EPYC), summing to 27 s.", "HSE06+D3 relaxation in a fixed cell for the elastic constants, 2 runs (2 atoms, 11×11×11 k-mesh, 1 step): 84 to 93 s each on 16 vCPUs (AMD EPYC).", "r²SCAN+rVV10 single point for the elastic constants, 4 runs (2 atoms): from 4 s (1,372 k-points) to 8 s (11×11×11 k-mesh) on 4 vCPUs, summing to 24 s.", "r²SCAN+rVV10 single point for the elastic constants, 2 runs (2 atoms, 24×24×24 k-mesh): 9 s each on 16 vCPUs (AMD EPYC).", "HSE06+D3 single point for the elastic constants, 2 runs (2 atoms, 1,372 k-points): 60 to 63 s each on 16 vCPUs (AMD EPYC).", "Together these used 94 vCPU-minutes."]}}